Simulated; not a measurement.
{"series": "Monolayers with N on the site of an anion beside N on the site of an anion across the layer", "what_changes": "the host", "about": "These values are gathered from the members' own records, and the series may have further members that aren't given here. A pair of members is compared in the methods that have both. The methods disagree on it if two put it in opposite orders, each by more than any stated margin, and it's otherwise too close to tell if one is within that margin. Signs are counted likewise. A percentage is null where the mean size is within the margin. Agreement between methods doesn't show that they're right.", "quantities": [{"quantity": "the neutral defect's formation energy, with every element from its own phase, in eV", "methods_and_checks": ["Plane-wave DFT, of single defects or pairs in free-standing monolayers, in cells of 72 to 252 sites at Γ, with no spin–orbit coupling. Each charge's lowest shape and spin was searched for, and charged cells are corrected to a lone defect. HSE06, r²SCAN+rVV10 and rev-vdW-DF2 are relaxed on their own lattices. The screened hybrid, whose exact exchange follows the sheet's screening, is a single point on HSE06's structure. X_Y is X on a site of Y, v a vacancy, ad an adatom and i an interstitial. The levels missed their lab check, by about 15% of the gap against 12 that were measured on substrates, and ordered those no better than chance. HSE06's type of doping was right in 24 of 26 cases. No formation energy was checked against a measurement."], "members": [{"member": "N_S–N_S(across) in MoS₂", "HSE06": 3.87, "r²SCAN+rVV10": 3.44, "rev-vdW-DF2": 3.4}, {"member": "N_S–N_S(across) in WS₂", "HSE06": 3.85, "r²SCAN+rVV10": 3.4, "rev-vdW-DF2": 3.35}, {"member": "N_Se–N_Se(across) in WSe₂", "HSE06": 3.05, "r²SCAN+rVV10": 2.49, "rev-vdW-DF2": 2.33}, {"member": "N_Se–N_Se(across) in MoSe₂", "HSE06": 3.23, "r²SCAN+rVV10": 2.71, "rev-vdW-DF2": 2.54}, {"member": "N_Te–N_Te(across) in MoTe₂", "HSE06": 2.23, "r²SCAN+rVV10": 1.63, "rev-vdW-DF2": 1.5}, {"member": "N_S–N_S(across) in HfS₂", "note": "The defect overlaps its images, so this value depends on the cell's size. In r²SCAN+rVV10 it moves by +0.43 eV from Γ to the zone's boundary. In r²SCAN+rVV10 and rev-vdW-DF2 a carrier spreads over the cell, unlike in HSE06. At the charge 0, r²SCAN+rVV10 has another shape or spin than HSE06, and rev-vdW-DF2 starts from that.", "HSE06": 4.18, "r²SCAN+rVV10": 3.63, "rev-vdW-DF2": 2.99}, {"member": "N_Se–N_Se(across) in PtSe₂", "note": "The defect overlaps its images, so this value depends on the cell's size. In r²SCAN+rVV10 it moves by +0.22 eV from Γ to the zone's boundary. At the charge 0 the same atoms were 1.4 eV lower as another defect, in HSE06, which isn't counted.", "HSE06": 6.3, "r²SCAN+rVV10": 5.98, "rev-vdW-DF2": 5.6}, {"member": "N_S–N_S(across) in SnS₂", "note": "At the charge 0 the same atoms were 3.6 eV lower as another defect, in HSE06, which isn't counted.", "HSE06": 5.95, "r²SCAN+rVV10": 5.63, "rev-vdW-DF2": 5.11}], "agreement": {"margin": 0.1, "all methods": {"on_each_member's_sign": {"agree": 8, "disagree": 0}, "on_each_pair's_order": {"agree": 25, "disagree": 2, "too_close_to_tell": 1}}, "r²SCAN+rVV10 against HSE06": {"on_each_member's_sign": {"agree": 8, "disagree": 0}, "on_each_pair's_order": {"agree": 27, "disagree": 0, "too_close_to_tell": 1}, "mean_difference": -0.469, "mean_absolute_difference_as_percent_of_the_mean_size": 11.5, "mean_absolute_difference_in_changes_between_members_as_percent_of_their_mean_size": 7.8}, "rev-vdW-DF2 against HSE06": {"on_each_member's_sign": {"agree": 8, "disagree": 0}, "on_each_pair's_order": {"agree": 25, "disagree": 2, "too_close_to_tell": 1}, "mean_difference": -0.73, "mean_absolute_difference_as_percent_of_the_mean_size": 17.9, "mean_absolute_difference_in_changes_between_members_as_percent_of_their_mean_size": 15.0}}}, {"quantity": "the (+1/0) level, in eV above the middle of each method's own gap"}, {"quantity": "the (0/-1) level, in eV above the middle of each method's own gap"}]}